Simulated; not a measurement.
{"formula": "C16H13BrFN3O2S", "space_group": "P-1", "property": "effective masses", "method": {"name": "r²SCAN+rVV10 without spin–orbit coupling or phonons, as the bare bands' conductivity masses, averaged over each edge's carriers at 300 K", "program": "The DFT code and BoltzTraP2 26.3.1"}, "notes": ["A carrier's mass is the harmonic mean over directions.", "The distance to the next band is the least at one k-point, among the states within 0.1 eV of the edge.", "A density-of-states mass gives the effective density of states at 300 K, and can lie under the conductivity mass where a band isn't parabolic.", "Coordinates of k are in the reciprocal axes of the conventional cell.", "The remaining notes are on the crystal's structure and ground state.", "In a crystal of molecules, the gap in r²SCAN+rVV10 was typically 35 to 45% narrower than by G₀W₀ in our tests."], "caution": "Some of these results are doubtful; see the notes after them.", "values": {"electron_mass_mₑ": 4.9, "electron_masses_by_direction_mₑ": {"at 8° from [101]": 2.1, "at 22° from a": 8.8, "at 2° from the normal to the ac plane": 41}, "electron_density_of_states_mass_mₑ": 6.2, "effective_density_of_conduction_states_at_300_K_per_cm3": 3.9e+20, "conduction_bottom_at": "zone-boundary point k = (0.5, 0, 0)", "distance_to_the_next_conduction_band_eV": 0.08, "hole_mass_mₑ": 16, "hole_masses_by_direction_mₑ": {"at 27° from [1−11]": 10, "at 20° from [011]": 21, "at 21° from [11−1]": 25}, "hole_density_of_states_mass_mₑ": 9.3, "effective_density_of_valence_states_at_300_K_per_cm3": 7.1e+20, "valence_top_at": "zone-boundary point k = (0, 0.5, −0.5)", "distance_to_the_next_valence_band_eV": 0.01}, "structure": {"cell": {"a": 7.508, "b": 8.956, "c": 13.448, "alpha": 104.37, "beta": 89.67, "gamma": 113.17}, "sites": [["C", "2i", 0.0038, 0.3109, 0.2435], ["C", "2i", 0.0345, 0.5992, 0.2789], ["C", "2i", 0.0459, 0.4318, 0.8205], ["C", "2i", 0.0617, 0.472, 0.3116], ["C", "2i", 0.0783, 0.722, 0.8556], ["C", "2i", 0.1005, 0.5923, 0.8854], ["C", "2i", 0.151, 0.5131, 0.4152], ["C", "2i", 0.3323, 0.2115, 0.515], ["C", "2i", 0.3464, 0.3783, 0.5812], ["C", "2i", 0.3975, 0.4493, 0.1071], ["C", "2i", 0.4329, 0.3424, 0.1557], ["C", "2i", 0.4336, 0.4338, 0.6878], ["C", "2i", 0.4478, 0.6156, 0.161], ["C", "2i", 0.4708, 0.3238, 0.7361], ["C", "2i", 0.4775, 0.0486, 0.7347], ["C", "2i", 0.4832, 0.6013, 0.7441], ["H", "2i", 0.0246, 0.213, 0.2695], ["H", "2i", 0.0755, 0.7227, 0.3325], ["H", "2i", 0.0685, 0.3353, 0.8471], ["H", "2i", 0.1234, 0.8451, 0.9099], ["H", "2i", 0.1756, 0.6361, 0.4666], ["H", "2i", 0.2254, 0.1663, 0.4481], ["H", "2i", 0.3307, 0.4042, 0.0283], ["H", "2i", 0.3672, 0.8955, 0.2397], ["H", "2i", 0.3946, 0.0303, 0.801], ["H", "2i", 0.4193, 0.6975, 0.1224], ["H", "2i", 0.4741, 0.2175, 0.491], ["H", "2i", 0.4413, 0.9269, 0.6794], ["H", "2i", 0.4538, 0.6833, 0.706], ["O", "2i", 0.0717, 0.0524, 0.6243], ["O", "2i", 0.2699, 0.9078, 0.5312], ["N", "2i", 0.2039, 0.41, 0.4463], ["N", "2i", 0.2852, 0.4746, 0.5472], ["N", "2i", 0.434, 0.1569, 0.6825], ["S", "2i", 0.2545, 0.0612, 0.5861], ["Br", "2i", 0.3615, 0.1133, 0.0814], ["F", "2i", 0.1813, 0.6253, 0.9821]], "relaxed_in": "r²SCAN+rVV10", "starting_structure": "a measured one from the Crystallography Open Database"}, "ground_state": {"method": "r²SCAN+rVV10", "program": "dft", "energy_above_hull_meV_per_atom": 343, "magnetic_order": "none"}, "notes_on_the_results": {"notes": ["HSE06 puts the valence top at zone-boundary point k = (0, 0.5, 0), so the holes' masses may differ from these.", "The remaining notes are on the crystal's structure and ground state.", "Its volume ends 5% smaller than in the measured structure from which it began. The calculation leaves out thermal and zero-point expansion."], "on_the_method": {"known_error": "We have no test on crystals of molecules or on bands as narrow as its electrons' and holes', whose masses depend strongly on the functional, and whose real carriers often hop as small polarons."}}, "run_times": {"this_property": ["r²SCAN+rVV10 single point with band energies, 6 runs (74 atoms, 18 k-points): from 8 s (bands at 2 k-points) to 2.6 min (bands at 297 k-points) on 16 vCPUs, summing to 5.8 min.", "BoltzTraP2, band interpolation and Boltzmann transport (74 atoms, 7 bands, 343 irreducible k-points): 4 s on 4 vCPUs (Intel Xeon).", "Together these used 94 vCPU-minutes."]}}